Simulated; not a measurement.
{"formula": "BaCeP2", "space_group": "R-3m", "property": "electric field gradients and quadrupole couplings", "method": {"name": "r²SCAN+rVV10", "program": "dft", "known_error": "In our tests on 74 crystals, 83 quadrupole couplings of various elements lay typically 10% from the measured ones, and within 25% four times in five, though small ones can be far off."}, "notes": ["The gradients are for atoms at rest. Vzz is the tensor's principal value of largest size. A coupling is the size of eQVzz/h, for the isotope's tabulated quadrupole moment Q (Stone, IAEA, INDC(NDS)-0833, 2021).", "Spin–orbit coupling is left out, which can move the gradients at and beside Ce. In our tests it moved some heavy elements' by next to nothing, and Bi's in Bi₂Se₃ by over half.", "The remaining notes are on the crystal's structure and ground state.", "r²SCAN leaves the 4f electron of trivalent Ce at the Fermi level, which can make an insulator a metal. A partly filled 4f shell has several states in r²SCAN, and a calculation can end in one that is up to 0.1 eV per atom above the lowest."], "caution": "The crystal's structure or ground state is in some doubt; see the notes after the results.", "structure": {"cell": {"a": 4.275, "c": 21.767}, "sites": [["Ba", "3a", 0, 0, 0], ["Ce", "3b", 0, 0, 0.5], ["P", "6c", 0, 0, 0.2347]], "relaxed_in": "r²SCAN+rVV10", "starting_structure": "a calculated one from the Alexandria database"}, "values": {"sites": {"Ba": {"Vzz_1e21_V_per_m2": -8.26, "asymmetry": 0.0, "Vzz_axis": "along c", "isotope": "137Ba", "quadrupole_coupling_size_MHz": 47.1, "highest_NQR_line_MHz": 23.6}, "Ce": {"Vzz_1e21_V_per_m2": 6.63, "asymmetry": 0.0}, "P": {"Vzz_1e21_V_per_m2": 0.72, "asymmetry": 0.0}}}, "ground_state": {"method": "r²SCAN+rVV10", "program": "dft", "energy_above_hull_meV_per_atom": 36, "magnetic_order": "none"}, "notes_on_the_results": {"notes": ["The remaining notes are on the crystal's structure and ground state.", "At its size, the gap in r²SCAN+rVV10 is typically 20 to 40% too narrow, by our tests, and can be under half the real one.", "Its Ce comes out tetravalent, with no moment, which is doubtful in a compound without N, O, F or Cl: in our tests Ce was trivalent in all 30 such compounds that had a gap and a measured structure, though most of their formulas ask for that. So the real crystal, if it exists, may have moments on Ce, and then a narrower gap or none, whatever the method's usual error."]}, "run_times": {"this_property": ["r²SCAN+rVV10 single point with electric field gradients (4 atoms, 392 k-points): 32 s on 4 vCPUs (Intel Xeon)."]}}